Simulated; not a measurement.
{"film": "borophosphosilicate glass with three B and two P to 14 Si", "gas": "HCl", "bond": "P=O", "reaction": "P=O + HCl → P(Cl)–OH, an addition that leaves a single bond", "method": "Plane-wave PAW DFT in VASP 6.6.1, at Γ, in fixed periodic cells with one molecule and no spin. The learned potential PET-MAD, with D3(BJ), proposed paths from each bond's roomiest sides, chose the bonds that DFT repeats, and chose the optimiser's steps. r²SCAN+rVV10 converged every minimum and saddle on its own forces at 400 eV, and relaxed down both sides of each saddle. Vibrations, and the energies that an outcome or a doubt quotes, are also at those settings. The other energies are single points at those structures, at 600 eV and with harder PAW datasets for most non-metals, in r²SCAN+rVV10, r²SCAN, rev-vdW-DF2 and PBE0-D3(BJ), of which the last three may prefer other structures. The top and the products were also tried as a triplet and with opposed spins, in r²SCAN+rVV10.", "cells": "The film is modelled by 5 periodic cells, with no surface, which were chosen from 12 for a low energy and a wide gap. Each was built from chosen groups, with no dangling bond, by Wooten, Winer and Weaire's bond switching on our own rough springs, at a chosen 2.18 g/cm³, so its chemistry is assumed, and a deposited film has more defects. The learned potential PET-MAD-S 1.6 then relaxed each, with or without a brief anneal, and kept whichever of 40 or more local disturbances lowered it, and r²SCAN+rVV10 relaxed it to zero stress. This record uses 5 of them, with their atoms relaxed again in VASP.", "atoms_in_a_cell": {"Si": 28, "B": 6, "P": 4, "O": 75}, "check_against_measurements": "These reactions missed our check against the literature, which is thin, and covers only H₂O and H₂ at Si–O, Ge–O, Si–Si and Si–N. With zero-point energies, r²SCAN+rVV10's lowest energies of reaction were 0.5 to 1.6 eV under four measured enthalpies, in silica, a sodium silicate and amorphous silicon, with one sign right. That mean error of 1.1 eV, or 530% of their size, misses both our first mark of 35% and the looser 0.3 eV that replaced it. Looking afterwards, we found each measured value between our lowest and typical ones, so these quickly made cells' most strained bonds are probably weaker than those that such measurements see. Only two of three measured orders were right, as H₂ came out harder to free from silicon than from its nitride. Two barriers met their mark of 25% on average, which says little: H₂'s release from silicon was 36% too high, and SiO₂'s typical barrier for H₂O matched a value that a model only extrapolates from the growth of cracks.", "known_errors": "In 14 such reactions of small molecules, all four functionals put the top too low against CCSD(T), by 0.16 to 0.23 eV on average (12 to 18%). So their agreement doesn't bound the error, and a rate may be 10³ to 10⁴ times too high at 25 °C, though tunnelling would raise the true one. Their energies of reaction were 0.03 to 0.05 eV off (4 to 8%). At 26 bonds in films, none of them a sulphide or selenide, our second DFT code agreed in r²SCAN+rVV10 to about 0.01 eV (1 to 2%). So did a 2×2×2 mesh, but for In₂O₃ and silicon's Si–Si, where it was 0.05 to 0.08 eV higher (3 to 13%). The search can miss the molecule's lowest pose near a bond, which leaves a barrier too low. The rest is by the learned potential. In a cell twice as wide, tops moved by 0.05 eV on average (3%) and products by 0.08 eV (13%), mostly down. The choice of random bonds leaves a typical value unsure by about 0.2 eV (11% of a top, and 27% of an energy of reaction), and a lowest value depends on these cells' few most strained bonds. In eight cases of silicon's compounds with no metal, a search with twice the effort moved no lowest or median top or energy of reaction by over 0.07 eV (7% of their mean size).", "definitions": "The molecule H–Y splits across one of the film's bonds M–X, to give M–Y and X–H. Here M is P, X is O, and Y is the molecule's Cl. Energies over the free gas include the strain of making room in a cell of fixed volume, which a surface would spare, and which can outweigh the bonds' own energies in a dense film or for a large molecule. The molecule reacts alone, inside the film. A second molecule, a surface, a charge or a radical can lower the barrier greatly. Other reactions, as where H goes to an atom that isn't bonded to M, weren't searched, and may be easier or end lower. These products too may lie lower once they have moved further apart. The top is the path's highest saddle, and the barrier counts from the lowest minimum found before it, which is usually the intact molecule near the bond or bound to M. Its way through the film to that minimum isn't included, and may be the slower step. The potential also proposed other forms of the molecule and of the products near the path's two ends, and the ways between those and the path weren't followed. The energy of reaction is that of the products' lowest form found. Where the film relaxed lower once the gas was taken away, energies count from that. Rates are for one bond, by harmonic transition-state theory, with no tunnelling or back reaction. Only the molecule, M, X and X's own H vibrate, none more softly than 60 cm⁻¹. A prefactor goes with the barrier as given, and so holds the zero-point term. The rate at 1 bar is the rate once there times the chance that a molecule is there, in equilibrium with an ideal gas, and free energies have each gas at 1 bar. The film needn't last at these temperatures.", "search": "The cells have 20 such bonds. The potential searched 20 at random. At the random ones it found a saddle at 14, products that didn't last at 5 and the molecule splitting at another bond first at 1. Those counts aren't DFT's. At each bond with a barrier the potential then tried eight more poses of the intact molecule, and any in which the film had moved far or settled was passed over. DFT relaxed the lowest if it looked likely to add at least 0.08 eV and a tenth to the barrier, beyond any lasting change of the film at the path's start. The additions with which this gas's paths at P–O begin were tried too. The run times include the searches at P–O, for this gas and for like ones, and count these tries among those from other gases' saddles. A bond's products may be those of another path there, with Y on another side of P. ", "summary_eV": {"the lowest top over the free gas": {"r²SCAN+rVV10": 0.48, "r²SCAN": 0.79, "rev-vdW-DF2": 0.58, "PBE0-D3(BJ)": 0.61, "note": "Of the 7 bonds studied, the molecule splits at another bond first at 1. M and X stay bonded."}, "the barrier at the bond with the lowest top": {"r²SCAN+rVV10": 0.99, "r²SCAN": 1.03, "rev-vdW-DF2": 1.02, "PBE0-D3(BJ)": 1.09, "note": "Of the 7 bonds studied, the molecule splits at another bond first at 1. M and X stay bonded."}, "the lowest energy of reaction": {"r²SCAN+rVV10": -0.17, "r²SCAN": 0.11, "rev-vdW-DF2": -0.07, "PBE0-D3(BJ)": -0.18, "note": "M and X stay bonded."}, "a typical top over the free gas": {"r²SCAN+rVV10": 0.85, "r²SCAN": 1.13, "rev-vdW-DF2": 0.9, "PBE0-D3(BJ)": 0.87, "note": "It's over 2 bonds. Of the 3 typical bonds studied, the molecule splits at another bond first at 1. M and X stay bonded at 2 of them. A doubt at one of them: With the gas taken from the path's start, the film relaxes to a form 0.14 eV over its first, so energies over the bare film may be too high by as much, and the barrier off by as much."}, "a typical barrier": {"r²SCAN+rVV10": 1.36, "r²SCAN": 1.39, "rev-vdW-DF2": 1.35, "PBE0-D3(BJ)": 1.35, "note": "It's over 2 bonds. Of the 3 typical bonds studied, the molecule splits at another bond first at 1. M and X stay bonded at 2 of them. A doubt at one of them: With the gas taken from the path's start, the film relaxes to a form 0.14 eV over its first, so energies over the bare film may be too high by as much, and the barrier off by as much."}, "a typical energy of reaction": {"r²SCAN+rVV10": 0.73, "r²SCAN": 1.03, "rev-vdW-DF2": 0.77, "PBE0-D3(BJ)": 0.78, "note": "It's over 3 bonds. M and X stay bonded at 3 of them. A doubt at one of them: With the gas taken from the path's start, the film relaxes to a form 0.14 eV over its first, so energies over the bare film may be too high by as much, and the barrier off by as much."}}, "methods_agree_on": {"the sign of the lowest energy of reaction": false, "the sign of a typical energy of reaction": true, "the order of the bonds' tops": true, "the order of their energies of reaction": true}, "bonds": [{"cell": 1, "atoms_M_and_X": [36, 111], "chosen_for": "a low top", "outcome": "The path has 2 saddles. M and X stay bonded in the products.", "over_the_free_gas_and_the_bare_film_eV": {"before the top": {"r²SCAN+rVV10": -0.51, "r²SCAN": -0.24, "rev-vdW-DF2": -0.43, "PBE0-D3(BJ)": -0.48}, "top": {"r²SCAN+rVV10": 0.48, "r²SCAN": 0.79, "rev-vdW-DF2": 0.58, "PBE0-D3(BJ)": 0.61}, "products": {"r²SCAN+rVV10": 0.29, "r²SCAN": 0.58, "rev-vdW-DF2": 0.33, "PBE0-D3(BJ)": 0.36}}, "barrier_eV": {"r²SCAN+rVV10": 0.99, "r²SCAN": 1.03, "rev-vdW-DF2": 1.02, "PBE0-D3(BJ)": 1.09}, "r²SCAN+rVV10": {"zero-point_energies_to_add_eV": {"before the top": 0.06, "top": 0.14, "products": 0.16}, "top's_imaginary_wavenumber_with_the_rest_of_the_film_held_per_cm": 35, "each_step's_start,_saddle_and_end_over_the_path's_start,_at_the_search's_settings,_eV": [[0.0, 0.35, 0.12], [0.13, 1.04, 0.85]], "bare_film": {"M's_neighbours_Å": "O 1.45, O 1.57, O 1.57, O 1.58", "X's_neighbours_Å": "P 1.45", "distances_Å": {"M–X": 1.45}, "Bader_charges": {"M": 3.77, "X": -1.46}, "gap_at_Γ_eV": {"r²SCAN+rVV10": 5.78, "PBE0-D3(BJ)": 7.81}}, "before the top": {"distances_Å": {"M–X": 1.47, "M–Y": 3.61, "Y–H": 1.34, "X–H": 1.6}, "Bader_charges": {"M": 3.8, "X": -1.45, "Y": -0.47, "H": 0.43}, "Y's_neighbours_Å": "H 1.34", "gap_at_Γ_eV": {"r²SCAN+rVV10": 5.43, "PBE0-D3(BJ)": 7.25}}, "top": {"distances_Å": {"M–X": 1.56, "M–Y": 2.62, "Y–H": 3.84, "X–H": 0.98}, "Bader_charges": {"M": 3.73, "X": -1.4, "Y": -0.68, "H": 0.67}, "gap_at_Γ_eV": {"r²SCAN+rVV10": 4.38, "PBE0-D3(BJ)": 6.15}}, "products": {"distances_Å": {"M–X": 1.58, "M–Y": 2.21, "Y–H": 3.57, "X–H": 0.98}, "Bader_charges": {"M": 3.61, "X": -1.4, "Y": -0.59, "H": 0.66}, "Y's_neighbours_Å": "P 2.21", "gap_at_Γ_eV": {"r²SCAN+rVV10": 5.14, "PBE0-D3(BJ)": 6.98}}, "atoms_about_M_at_the_top_Å": "P(M) 0.00 0.00 0.00; O 0.37 -0.88 1.20; O -0.76 1.31 0.27; O(X) -0.24 -0.76 -1.34; O 1.44 0.60 -0.33; H(H) 0.44 -0.49 -2.00; Cl(Y) -2.40 -0.89 0.56; B -2.11 1.72 0.16; O -2.80 1.56 -1.02; O 1.88 0.27 -3.24; O 2.43 -2.03 -2.34; O 0.16 1.78 -3.68; B 1.48 1.43 -3.85; Si 3.02 -0.88 -3.30", "rates": {"25 °C": {"log10_prefactor_per_s": 10.7, "log10_rate_once_there_per_s": -6.2, "log10_rate_at_1_bar_per_s": -6.2, "its_range_over_the_methods": [-10.6, -6.2], "free_energy_of_reaction_eV": 0.89}, "400 °C": {"log10_prefactor_per_s": 11.5, "log10_rate_once_there_per_s": 4.0, "log10_rate_at_1_bar_per_s": 0.3, "its_range_over_the_methods": [-2.0, 0.3], "free_energy_of_reaction_eV": 1.48}, "900 °C": {"log10_prefactor_per_s": 11.7, "log10_rate_once_there_per_s": 7.5, "log10_rate_at_1_bar_per_s": 2.3, "its_range_over_the_methods": [1.0, 2.3], "free_energy_of_reaction_eV": 2.24}}}}, {"cell": 2, "atoms_M_and_X": [35, 110], "chosen_for": "being typical", "outcome": "The path has one saddle. M and X stay bonded in the products.", "over_the_free_gas_and_the_bare_film_eV": {"before the top": {"r²SCAN+rVV10": -0.59, "r²SCAN": -0.33, "rev-vdW-DF2": -0.5, "PBE0-D3(BJ)": -0.55}, "top": {"r²SCAN+rVV10": 0.9, "r²SCAN": 1.18, "rev-vdW-DF2": 0.94, "PBE0-D3(BJ)": 0.94}, "products": {"r²SCAN+rVV10": 0.77, "r²SCAN": 1.07, "rev-vdW-DF2": 0.78, "PBE0-D3(BJ)": 0.81}}, "barrier_eV": {"r²SCAN+rVV10": 1.49, "r²SCAN": 1.51, "rev-vdW-DF2": 1.43, "PBE0-D3(BJ)": 1.49}, "r²SCAN+rVV10": {"zero-point_energies_to_add_eV": {"before the top": 0.06, "top": 0.14, "products": 0.16}, "top's_imaginary_wavenumber_with_the_rest_of_the_film_held_per_cm": 18, "bare_film": {"M's_neighbours_Å": "O 1.45, O 1.57, O 1.57, O 1.58", "X's_neighbours_Å": "P 1.45", "distances_Å": {"M–X": 1.45}, "Bader_charges": {"M": 3.76, "X": -1.46}, "gap_at_Γ_eV": {"r²SCAN+rVV10": 5.71, "PBE0-D3(BJ)": 7.73}}, "before the top": {"distances_Å": {"M–X": 1.47, "M–Y": 3.59, "Y–H": 1.33, "X–H": 1.73}, "Bader_charges": {"M": 3.78, "X": -1.46, "Y": -0.43, "H": 0.4}, "Y's_neighbours_Å": "H 1.33", "gap_at_Γ_eV": {"r²SCAN+rVV10": 5.72, "PBE0-D3(BJ)": 7.57}}, "top": {"distances_Å": {"M–X": 1.62, "M–Y": 2.18, "Y–H": 2.28, "X–H": 0.97}, "Bader_charges": {"M": 3.54, "X": -1.37, "Y": -0.55, "H": 0.65}, "gap_at_Γ_eV": {"r²SCAN+rVV10": 5.25, "PBE0-D3(BJ)": 7.16}}, "products": {"distances_Å": {"M–X": 1.63, "M–Y": 2.09, "Y–H": 2.52, "X–H": 0.97}, "Bader_charges": {"M": 3.56, "X": -1.4, "Y": -0.55, "H": 0.66}, "Y's_neighbours_Å": "P 2.09", "gap_at_Γ_eV": {"r²SCAN+rVV10": 5.27, "PBE0-D3(BJ)": 7.21}}, "atoms_about_M_at_the_top_Å": "P(M) 0.00 0.00 0.00; O 1.07 1.15 -0.07; O 1.00 -1.23 -0.31; O -0.67 -0.06 -1.47; O(X) -1.28 0.86 0.50; Cl(Y) 0.06 -0.84 2.01; H(H) -1.45 0.78 1.45; O -3.15 -0.92 -0.95; O -3.90 0.72 1.05; O -1.68 0.78 4.15", "rates": {"25 °C": {"log10_prefactor_per_s": 10.4, "log10_rate_once_there_per_s": -14.8, "log10_rate_at_1_bar_per_s": -14.8, "its_range_over_the_methods": [-17.4, -13.9], "free_energy_of_reaction_eV": 1.37}, "400 °C": {"log10_prefactor_per_s": 11.2, "log10_rate_once_there_per_s": 0.0, "log10_rate_at_1_bar_per_s": -3.0, "its_range_over_the_methods": [-5.1, -3.0], "free_energy_of_reaction_eV": 1.95}, "900 °C": {"log10_prefactor_per_s": 11.5, "log10_rate_once_there_per_s": 5.1, "log10_rate_at_1_bar_per_s": 0.4, "its_range_over_the_methods": [-0.8, 0.4], "free_energy_of_reaction_eV": 2.71}}}}, {"cell": 2, "atoms_M_and_X": [36, 111], "chosen_for": "being typical", "outcome": "The path has one saddle. The barrier counts from another minimum of the molecule's, which lies 0.05 eV under the path's start. With the rest of the film held, the reacting atoms have no unstable vibration at the top, so their softest stands in for it, and any rate is rougher. M and X stay bonded in the products.", "over_the_free_gas_and_the_bare_film_eV": {"before the top": {"r²SCAN+rVV10": -0.45, "r²SCAN": -0.19, "rev-vdW-DF2": -0.41, "PBE0-D3(BJ)": -0.41}, "top": {"r²SCAN+rVV10": 0.79, "r²SCAN": 1.08, "rev-vdW-DF2": 0.86, "PBE0-D3(BJ)": 0.8}, "products": {"r²SCAN+rVV10": 0.63, "r²SCAN": 0.92, "rev-vdW-DF2": 0.68, "PBE0-D3(BJ)": 0.64}}, "barrier_eV": {"r²SCAN+rVV10": 1.24, "r²SCAN": 1.27, "rev-vdW-DF2": 1.27, "PBE0-D3(BJ)": 1.21}, "r²SCAN+rVV10": {"zero-point_energies_to_add_eV": {"before the top": 0.05, "top": 0.11, "products": 0.15}, "bare_film": {"M's_neighbours_Å": "O 1.45, O 1.56, O 1.56, O 1.58", "X's_neighbours_Å": "P 1.45", "distances_Å": {"M–X": 1.45}, "Bader_charges": {"M": 3.77, "X": -1.47}, "gap_at_Γ_eV": {"r²SCAN+rVV10": 5.71, "PBE0-D3(BJ)": 7.73}}, "before the top": {"distances_Å": {"M–X": 1.45, "M–Y": 5.92, "Y–H": 1.3, "X–H": 5.59}, "Bader_charges": {"M": 3.77, "X": -1.47, "Y": -0.36, "H": 0.35}, "Y's_neighbours_Å": "H 1.30", "gap_at_Γ_eV": {"r²SCAN+rVV10": 5.7, "PBE0-D3(BJ)": 7.74}}, "top": {"distances_Å": {"M–X": 1.56, "M–Y": 2.3, "Y–H": 3.23, "X–H": 0.99}, "Bader_charges": {"M": 3.61, "X": -1.42, "Y": -0.6, "H": 0.69}, "gap_at_Γ_eV": {"r²SCAN+rVV10": 4.7, "PBE0-D3(BJ)": 6.56}}, "products": {"distances_Å": {"M–X": 1.58, "M–Y": 2.19, "Y–H": 3.51, "X–H": 0.97}, "Bader_charges": {"M": 3.6, "X": -1.37, "Y": -0.58, "H": 0.66}, "Y's_neighbours_Å": "P 2.19", "gap_at_Γ_eV": {"r²SCAN+rVV10": 5.23, "PBE0-D3(BJ)": 7.1}}, "atoms_about_M_at_the_top_Å": "P(M) 0.00 0.00 0.00; O -1.33 -0.55 -0.61; O(X) 1.12 0.05 -1.09; O -0.19 0.57 1.45; O 0.55 -1.42 0.64; H(H) 2.06 0.13 -0.79; Cl(Y) -0.47 2.13 -0.72; O 3.61 0.72 -0.50; Si 4.13 0.54 1.05; Si 4.36 1.38 -1.82", "rates": {"25 °C": {"log10_prefactor_per_s": 10.9, "log10_rate_once_there_per_s": -10.0, "log10_rate_at_1_bar_per_s": -10.3, "its_range_over_the_methods": [-14.8, -10.3], "free_energy_of_reaction_eV": 1.22}, "400 °C": {"log10_prefactor_per_s": 11.4, "log10_rate_once_there_per_s": 2.1, "log10_rate_at_1_bar_per_s": -1.6, "its_range_over_the_methods": [-3.7, -1.6], "free_energy_of_reaction_eV": 1.8}, "900 °C": {"log10_prefactor_per_s": 11.5, "log10_rate_once_there_per_s": 6.2, "log10_rate_at_1_bar_per_s": 1.4, "its_range_over_the_methods": [0.2, 1.4], "free_energy_of_reaction_eV": 2.55}}}, "doubts": ["Some of these results are doubtful; see the notes after them."], "notes_on_the_results": {"doubts": ["With the gas taken from the path's start, the film relaxes to a form 0.14 eV over its first, so energies over the bare film may be too high by as much, and the barrier off by as much."]}}, {"cell": 3, "atoms_M_and_X": [36, 111], "chosen_for": "low products", "outcome": "The path has 2 saddles. The barrier counts from another minimum of the molecule's, which lies 0.09 eV under the path's start. M and X stay bonded in the products.", "over_the_free_gas_and_the_bare_film_eV": {"before the top": {"r²SCAN+rVV10": 0.68, "r²SCAN": 1.0, "rev-vdW-DF2": 0.79, "PBE0-D3(BJ)": 0.79}, "top": {"r²SCAN+rVV10": 1.07, "r²SCAN": 1.39, "rev-vdW-DF2": 1.29, "PBE0-D3(BJ)": 1.16}, "products": {"r²SCAN+rVV10": -0.17, "r²SCAN": 0.11, "rev-vdW-DF2": -0.07, "PBE0-D3(BJ)": -0.18}}, "barrier_eV": {"r²SCAN+rVV10": 0.4, "r²SCAN": 0.39, "rev-vdW-DF2": 0.5, "PBE0-D3(BJ)": 0.37}, "r²SCAN+rVV10": {"zero-point_energies_to_add_eV": {"before the top": 0.07, "top": 0.02, "products": 0.15}, "top's_imaginary_wavenumber_with_the_rest_of_the_film_held_per_cm": 584, "each_step's_start,_saddle_and_end_over_the_path's_start,_at_the_search's_settings,_eV": [[0.0, 0.31, -0.92], [-0.68, 0.12, -0.96]], "bare_film": {"M's_neighbours_Å": "O 1.46, O 1.56, O 1.57, O 1.58", "X's_neighbours_Å": "P 1.46", "distances_Å": {"M–X": 1.46}, "Bader_charges": {"M": 3.74, "X": -1.46}, "gap_at_Γ_eV": {"r²SCAN+rVV10": 5.61, "PBE0-D3(BJ)": 7.63}}, "before the top": {"distances_Å": {"M–X": 1.46, "M–Y": 3.57, "Y–H": 1.3, "X–H": 3.99}, "Bader_charges": {"M": 3.74, "X": -1.46, "Y": -0.4, "H": 0.39}, "Y's_neighbours_Å": "H 1.30", "gap_at_Γ_eV": {"r²SCAN+rVV10": 5.49, "PBE0-D3(BJ)": 7.43}}, "top": {"distances_Å": {"M–X": 1.51, "M–Y": 3.18, "Y–H": 1.55, "X–H": 1.28}, "Bader_charges": {"M": 3.78, "X": -1.41, "Y": -0.58, "H": 0.5}, "gap_at_Γ_eV": {"r²SCAN+rVV10": 5.43, "PBE0-D3(BJ)": 7.3}}, "products": {"distances_Å": {"M–X": 1.65, "M–Y": 2.21, "Y–H": 4.52, "X–H": 0.98}, "Bader_charges": {"M": 3.61, "X": -1.45, "Y": -0.59, "H": 0.69}, "Y's_neighbours_Å": "P 2.21", "gap_at_Γ_eV": {"r²SCAN+rVV10": 5.1, "PBE0-D3(BJ)": 6.96}}, "atoms_about_M_at_the_top_Å": "P(M) 0.00 0.00 0.00; O(X) 1.21 -0.83 0.35; O 0.26 1.43 0.54; O -1.28 -0.61 0.64; O -0.31 0.12 -1.52; H(H) 1.08 -0.78 1.63; B 1.70 1.67 0.71; Si -1.43 -2.04 1.47; Si -0.37 -0.91 -2.82; Cl(Y) 0.65 -0.45 3.08; O -0.08 -2.87 1.54; O 2.33 1.47 1.85; B 2.79 0.59 2.81; O 3.35 -0.58 2.38; O 2.38 -3.13 2.53; Si 3.63 -2.16 2.25; O -0.29 -1.71 5.57", "rates": {"25 °C": {"log10_prefactor_per_s": 13.3, "log10_rate_once_there_per_s": 6.6, "log10_rate_at_1_bar_per_s": -13.4, "its_range_over_the_methods": [-18.7, -13.4], "free_energy_of_reaction_eV": 0.42}, "400 °C": {"log10_prefactor_per_s": 12.8, "log10_rate_once_there_per_s": 9.9, "log10_rate_at_1_bar_per_s": -3.3, "its_range_over_the_methods": [-5.6, -3.3], "free_energy_of_reaction_eV": 1.03}, "900 °C": {"log10_prefactor_per_s": 12.7, "log10_rate_once_there_per_s": 11.0, "log10_rate_at_1_bar_per_s": 0.3, "its_range_over_the_methods": [-1.0, 0.3], "free_energy_of_reaction_eV": 1.82}}}, "doubts": ["Some of these results are doubtful; see the notes after them."], "notes_on_the_results": {"doubts": ["The path's stretches weren't all joined by saddles' own descents, so it may have a further hump."]}}, {"cell": 5, "atoms_M_and_X": [35, 110], "chosen_for": "a low top", "outcome": "The path has one saddle. The barrier counts from another minimum of the molecule's, which lies 0.25 eV under the path's start. M and X stay bonded in the products.", "over_the_free_gas_and_the_bare_film_eV": {"before the top": {"r²SCAN+rVV10": -0.24, "r²SCAN": 0.05, "rev-vdW-DF2": -0.09, "PBE0-D3(BJ)": -0.16}, "top": {"r²SCAN+rVV10": 0.49, "r²SCAN": 0.78, "rev-vdW-DF2": 0.56, "PBE0-D3(BJ)": 0.59}, "products": {"r²SCAN+rVV10": 0.37, "r²SCAN": 0.66, "rev-vdW-DF2": 0.37, "PBE0-D3(BJ)": 0.45}}, "barrier_eV": {"r²SCAN+rVV10": 0.73, "r²SCAN": 0.73, "rev-vdW-DF2": 0.65, "PBE0-D3(BJ)": 0.76}, "r²SCAN+rVV10": {"zero-point_energies_to_add_eV": {"before the top": 0.06, "top": 0.12, "products": 0.16}, "top's_imaginary_wavenumber_with_the_rest_of_the_film_held_per_cm": 112, "bare_film": {"M's_neighbours_Å": "O 1.45, O 1.56, O 1.57, O 1.61", "X's_neighbours_Å": "P 1.45", "distances_Å": {"M–X": 1.45}, "Bader_charges": {"M": 3.75, "X": -1.45}, "gap_at_Γ_eV": {"r²SCAN+rVV10": 5.77, "PBE0-D3(BJ)": 7.78}}, "before the top": {"distances_Å": {"M–X": 1.47, "M–Y": 3.48, "Y–H": 1.38, "X–H": 1.43}, "Bader_charges": {"M": 3.78, "X": -1.43, "Y": -0.53, "H": 0.48}, "Y's_neighbours_Å": "H 1.38", "gap_at_Γ_eV": {"r²SCAN+rVV10": 5.43, "PBE0-D3(BJ)": 7.26}}, "top": {"distances_Å": {"M–X": 1.55, "M–Y": 2.61, "Y–H": 1.95, "X–H": 1.0}, "Bader_charges": {"M": 3.68, "X": -1.42, "Y": -0.66, "H": 0.67}, "gap_at_Γ_eV": {"r²SCAN+rVV10": 4.67, "PBE0-D3(BJ)": 6.43}}, "products": {"distances_Å": {"M–X": 1.59, "M–Y": 2.22, "Y–H": 2.21, "X–H": 0.98}, "Bader_charges": {"M": 3.56, "X": -1.4, "Y": -0.57, "H": 0.68}, "Y's_neighbours_Å": "P 2.22", "gap_at_Γ_eV": {"r²SCAN+rVV10": 5.32, "PBE0-D3(BJ)": 7.18}}, "atoms_about_M_at_the_top_Å": "P(M) 0.00 0.00 0.00; O(X) 0.67 0.79 1.16; O 0.72 -1.26 -0.56; O 0.26 1.08 -1.11; O -1.57 -0.12 -0.20; H(H) 0.51 0.27 2.01; Cl(Y) -0.60 -1.32 2.17; P -2.46 -1.49 -0.40; Si 0.47 -2.05 -2.02; O 1.65 0.24 4.23", "rates": {"25 °C": {"log10_prefactor_per_s": 11.5, "log10_rate_once_there_per_s": -0.8, "log10_rate_at_1_bar_per_s": -5.0, "its_range_over_the_methods": [-10.0, -5.0], "free_energy_of_reaction_eV": 0.96}, "400 °C": {"log10_prefactor_per_s": 12.2, "log10_rate_once_there_per_s": 6.8, "log10_rate_at_1_bar_per_s": 0.5, "its_range_over_the_methods": [-1.7, 0.5], "free_energy_of_reaction_eV": 1.54}, "900 °C": {"log10_prefactor_per_s": 12.4, "log10_rate_once_there_per_s": 9.3, "log10_rate_at_1_bar_per_s": 2.5, "its_range_over_the_methods": [1.3, 2.5], "free_energy_of_reaction_eV": 2.29}}}}, {"cell": 5, "atoms_M_and_X": [36, 111], "chosen_for": "low products", "outcome": "The path has one saddle. M and X stay bonded in the products.", "over_the_free_gas_and_the_bare_film_eV": {"before the top": {"r²SCAN+rVV10": -0.61, "r²SCAN": -0.33, "rev-vdW-DF2": -0.49, "PBE0-D3(BJ)": -0.53}, "top": {"r²SCAN+rVV10": 0.56, "r²SCAN": 0.84, "rev-vdW-DF2": 0.55, "PBE0-D3(BJ)": 0.61}, "products": {"r²SCAN+rVV10": 0.26, "r²SCAN": 0.54, "rev-vdW-DF2": 0.26, "PBE0-D3(BJ)": 0.29}}, "barrier_eV": {"r²SCAN+rVV10": 1.16, "r²SCAN": 1.17, "rev-vdW-DF2": 1.05, "PBE0-D3(BJ)": 1.14}, "r²SCAN+rVV10": {"zero-point_energies_to_add_eV": {"before the top": 0.05, "top": 0.1, "products": 0.15}, "top's_imaginary_wavenumber_with_the_rest_of_the_film_held_per_cm": 574, "bare_film": {"M's_neighbours_Å": "O 1.45, O 1.57, O 1.57, O 1.58", "X's_neighbours_Å": "P 1.45", "distances_Å": {"M–X": 1.45}, "Bader_charges": {"M": 3.75, "X": -1.46}, "gap_at_Γ_eV": {"r²SCAN+rVV10": 5.77, "PBE0-D3(BJ)": 7.78}}, "before the top": {"distances_Å": {"M–X": 1.47, "M–Y": 3.36, "Y–H": 1.38, "X–H": 1.46}, "Bader_charges": {"M": 3.78, "X": -1.44, "Y": -0.53, "H": 0.47}, "Y's_neighbours_Å": "H 1.38", "gap_at_Γ_eV": {"r²SCAN+rVV10": 5.62, "PBE0-D3(BJ)": 7.44}}, "top": {"distances_Å": {"M–X": 1.57, "M–Y": 2.29, "Y–H": 3.23, "X–H": 0.97}, "Bader_charges": {"M": 3.61, "X": -1.42, "Y": -0.6, "H": 0.69}, "gap_at_Γ_eV": {"r²SCAN+rVV10": 4.84, "PBE0-D3(BJ)": 6.65}}, "products": {"distances_Å": {"M–X": 1.59, "M–Y": 2.19, "Y–H": 3.56, "X–H": 0.97}, "Bader_charges": {"M": 3.6, "X": -1.36, "Y": -0.59, "H": 0.64}, "Y's_neighbours_Å": "P 2.19", "gap_at_Γ_eV": {"r²SCAN+rVV10": 5.29, "PBE0-D3(BJ)": 7.11}}, "atoms_about_M_at_the_top_Å": "P(M) 0.00 0.00 0.00; O 0.46 -0.60 1.37; O -0.66 1.42 0.12; O(X) 0.48 -0.71 -1.32; O -1.46 -0.77 -0.04; H(H) 0.15 -0.40 -2.18; Cl(Y) 2.01 1.10 -0.01; B 0.50 -1.91 1.82; Si -1.44 2.37 -0.96; O 2.18 -2.82 -0.74; O 0.41 1.34 -3.57; O -0.43 -0.97 -4.23; Si -0.53 0.58 -4.66", "rates": {"25 °C": {"log10_prefactor_per_s": 11.5, "log10_rate_once_there_per_s": -8.2, "log10_rate_at_1_bar_per_s": -8.2, "its_range_over_the_methods": [-10.5, -6.3], "free_energy_of_reaction_eV": 0.84}, "400 °C": {"log10_prefactor_per_s": 12.3, "log10_rate_once_there_per_s": 3.6, "log10_rate_at_1_bar_per_s": 0.6, "its_range_over_the_methods": [-1.5, 0.6], "free_energy_of_reaction_eV": 1.42}, "900 °C": {"log10_prefactor_per_s": 12.6, "log10_rate_once_there_per_s": 7.6, "log10_rate_at_1_bar_per_s": 2.9, "its_range_over_the_methods": [1.6, 2.9], "free_energy_of_reaction_eV": 2.16}}}}, {"cell": 5, "atoms_M_and_X": [37, 112], "chosen_for": "being typical", "outcome": "By DFT, the molecule splits at another bond first, so only these products are given, as DFT relaxed them from the potential's. M and X stay bonded in the products.", "over_the_free_gas_and_the_bare_film_eV": {"products": {"r²SCAN+rVV10": 0.8, "r²SCAN": 1.11, "rev-vdW-DF2": 0.83, "PBE0-D3(BJ)": 0.89}}, "r²SCAN+rVV10": {"zero-point_energies_to_add_eV": {"products": 0.15}, "bare_film": {"M's_neighbours_Å": "O 1.46, O 1.55, O 1.58, O 1.58", "X's_neighbours_Å": "P 1.46", "distances_Å": {"M–X": 1.46}, "Bader_charges": {"M": 3.76, "X": -1.47}, "gap_at_Γ_eV": {"r²SCAN+rVV10": 5.77, "PBE0-D3(BJ)": 7.78}}, "products": {"distances_Å": {"M–X": 1.65, "M–Y": 2.1, "Y–H": 2.58, "X–H": 0.97}, "Bader_charges": {"M": 3.55, "X": -1.38, "Y": -0.57, "H": 0.64}, "Y's_neighbours_Å": "P 2.10", "gap_at_Γ_eV": {"r²SCAN+rVV10": 5.62, "PBE0-D3(BJ)": 7.58}}, "atoms_about_M_in_the_products_Å": "P(M) 0.00 0.00 0.00; O 1.12 0.40 1.02; O -0.72 -1.42 0.16; O(X) 1.08 -0.73 -1.01; O -1.21 0.73 0.88; Cl(Y) -0.29 1.47 -1.48; H(H) 1.75 -0.11 -1.34; B -0.42 -2.60 -0.55; O -0.69 -2.74 -1.87; O 2.79 2.27 -0.70; O 0.43 -1.19 -3.71; O 2.41 0.52 -3.43; O 3.95 -0.79 -1.73; Si 3.96 0.17 -3.02", "rates": {"25 °C": {"free_energy_of_reaction_eV": 1.39}, "400 °C": {"free_energy_of_reaction_eV": 1.98}, "900 °C": {"free_energy_of_reaction_eV": 2.73}}}}], "run_times": ["r²SCAN+rVV10 relaxation of the film alone, in VASP, 5 runs (113 atoms): 315 to 996 s each on 16 vCPUs (AMD EPYC, Intel Xeon).", "a search for the reaction's paths with the learned potential PET-MAD and D3(BJ), 30 runs (115 to 116 atoms): 947 to 13,326 s each on 8 vCPUs (AMD EPYC, Intel Xeon).", "a search from other gases' saddles with the learned potential PET-MAD and D3(BJ), 10 runs (115 atoms): 460 to 7,136 s each on 8 vCPUs (AMD EPYC, Intel Xeon).", "a search for the ways between a path's saddles with the learned potential PET-MAD and D3(BJ), 4 runs (115 atoms): 73 to 298 s each on 8 vCPUs (AMD EPYC).", "r²SCAN+rVV10 search for the saddle and its two sides, in VASP, with the learned potential PET-MAD choosing the steps, 7 runs (115 atoms): 1,562 to 3,818 s each on 16 vCPUs (AMD EPYC, Intel Xeon).", "r²SCAN+rVV10 relaxation of the products, in VASP, with the learned potential PET-MAD choosing the steps, 7 runs (115 atoms): 160 to 389 s each on 16 vCPUs (AMD EPYC, Intel Xeon).", "r²SCAN+rVV10 relaxation of the film once the gas is taken out, in VASP, with the learned potential PET-MAD choosing the steps, 8 runs (113 atoms): 176 to 866 s each on 16 vCPUs (AMD EPYC, Intel Xeon).", "a search for the molecule's other poses with the learned potential PET-MAD and D3(BJ), 6 runs (115 atoms): 60 to 117 s each on 4 vCPUs (AMD EPYC).", "single points in r²SCAN+rVV10, then rev-vdW-DF2, then r²SCAN, then PBE0-D3(BJ), in VASP, 24 runs (2 to 115 atoms): 176 to 2,290 s each on 16 vCPUs (AMD EPYC, Intel Xeon).", "r²SCAN+rVV10 vibrations of the reacting atoms, by finite differences, in VASP, 26 runs (113 to 115 atoms): 491 to 2,383 s each on 16 vCPUs (AMD EPYC, Intel Xeon).", "r²SCAN+rVV10 single points with no spin, opposed spins and as a triplet, in VASP, 13 runs (115 atoms): 552 to 5,755 s each on 16 vCPUs (AMD EPYC, Intel Xeon).", "r²SCAN+rVV10 relaxation of the intact molecule, in VASP, with the learned potential PET-MAD choosing the steps (115 atoms): 98 s on 16 vCPUs (AMD EPYC).", "r²SCAN+rVV10 relaxation and vibrations of the free gas, in VASP (2 atoms): 303 s on 16 vCPUs (Intel Xeon)."]}